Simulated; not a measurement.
{"formula": "InTe2", "space_group": "C2/m", "property": "Raman spectrum", "method": {"name": "harmonic modes at Γ, from force constants by displacements in r²SCAN+rVV10", "program": "The DFT code, with our own scripts for the modes and their symmetries", "known_error": "In our tests on 8 metals, half of 23 measured Raman lines were met within 2.1%, but three were 13 to 15% off; none of those crystals had an imaginary mode at Γ."}, "notes": ["Only a few kinds of bond are examined in naming a mode's motion, so it may also stretch others.", "The lines' areas aren't calculated.", "The k-points can move a metal's low modes far: in our tests a denser mesh raised one by half in one metal, and made a large imaginary one real in another.", "The values leave out spin–orbit coupling."], "caution": "Some of these results are doubtful; see the notes after them.", "values": {"lines_allowed_by_symmetry": 9, "strongest_line_cm-1": null, "strongest_line_percent_of_area": null, "strongest_line_efficiency_1e-9_per_cm_per_sr": null, "total_efficiency_1e-9_per_cm_per_sr": null, "lines": [{"frequency_cm-1": 28, "symmetry": "Ag", "kinetic_energy_and_motion": "Te 56%, In 44%"}, {"frequency_cm-1": 29, "symmetry": "Bg", "kinetic_energy_and_motion": "Te 61%, In 39%"}, {"frequency_cm-1": 55, "symmetry": "Ag", "kinetic_energy_and_motion": "Te 63%, In 37%"}, {"frequency_cm-1": 70, "symmetry": "Bg", "kinetic_energy_and_motion": "Te 97%"}, {"frequency_cm-1": 103, "symmetry": "Ag", "kinetic_energy_and_motion": "Te 98%"}, {"frequency_cm-1": 130, "symmetry": "Bg", "kinetic_energy_and_motion": "In 58%, Te 42%; stretches In–Te"}, {"frequency_cm-1": 141, "symmetry": "Ag", "kinetic_energy_and_motion": "In 52%, Te 48%; stretches In–Te"}, {"frequency_cm-1": 151, "symmetry": "Ag", "kinetic_energy_and_motion": "In 64%, Te 36%; stretches In–Te"}, {"frequency_cm-1": 177, "symmetry": "Ag", "kinetic_energy_and_motion": "Te 98%; stretches Te–Te"}], "optical_modes_by_where_symmetry_allows_them": {"Raman": "6Ag + 3Bg", "infrared": "2Au + 4Bu"}}, "structure": {"cell": {"a": 7.838, "b": 4.217, "c": 11.866, "beta": 94.67}, "sites": [["In", "4i", 0.0116, 0, 0.2472], ["Te", "4i", 0.3199, 0, 0.874], ["Te", "4i", 0.3913, 0, 0.4034]], "relaxed_in": "r²SCAN+rVV10", "starting_structure": "a calculated one from the Alexandria database"}, "ground_state": {"method": "r²SCAN+rVV10", "program": "dft", "energy_above_hull_meV_per_atom": 81, "magnetic_order": "none"}, "notes_on_the_results": {"notes": ["In r²SCAN+rVV10 the crystal has no gap, so any laser would be in resonance.", "An imaginary frequency means that in r²SCAN+rVV10 the crystal would distort along that vibration. Moving the atoms along the vibration at 28i cm⁻¹ would lower the space group to C2.", "An imaginary mode, Au at 28i cm⁻¹, isn't Raman-active, and so isn't among the lines.", "Its harmonic spectrum, by frozen waves, has a mode of 26i cm⁻¹ at Γ, so the crystal may distort at 0 K, and all of this is for the undistorted structure.", "The remaining notes are on the crystal's structure and ground state.", "The ground state's bands, in r²SCAN+rVV10, touch or overlap only slightly, and that functional can close a real gap."]}, "run_times": {"this_property": ["r²SCAN+rVV10 finite-difference Γ-point phonons with their ground state (6 atoms, 540 k-points): 8.1 min on 16 vCPUs (Intel Xeon)."]}}